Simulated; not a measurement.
{"formula": "AgPS3", "space_group": "C2/m", "property": "refractive index and optical absorption", "method": {"name": "r²SCAN by independent particles, moved to HSE06's gap, without excitons, local fields, phonons or spin–orbit coupling", "program": "dft", "known_error": "In our tests on 54 crystals with direct gaps over 1.2 eV, it missed the refractive index measured below the gap by 3% on average, while Abbe numbers were about a quarter too high, and absorption near the edge was often only half the measured."}, "notes": ["Local fields, which are strong in a molecule or a molecular ion, would lower the index most along its bonds, and can halve the birefringence.", "The onsets share the error of HSE06's gap. In our tests on 80 compounds of Cu or Ag, HSE06 missed the measured gap by 0.35 eV on average, and was usually too narrow.", "Coordinates of k are in the reciprocal axes of the conventional cell.", "The remaining notes are on the crystal's structure and ground state.", "r²SCAN puts Cu's and Ag's filled d levels too high, so such a compound's gap is typically 0.6 to 1.1 eV too narrow, and can close."], "caution": "Some of these results are doubtful; see the notes after them.", "structure": {"cell": {"a": 11.596, "b": 7.023, "c": 7.058, "beta": 129.25}, "sites": [["Ag", "4g", 0, 0.2298, 0], ["P", "4i", 0.1524, 0, 0.5886], ["S", "4h", 0, 0.2215, 0.5], ["S", "4i", 0.2, 0, 0.3599], ["S", "4i", 0.3228, 0, 0.9469]], "relaxed_in": "r²SCAN", "starting_structure": "a measured one from the Crystallography Open Database"}, "values": {"refractive_index_at_long_wavelengths": 2.4, "electronic_permittivity": 5.77, "refractive_index_at_589_nm": 2.57, "refractive_index_at_589_nm_by_polarisation": {"along b": 2.42, "along c": 2.57, "perpendicular to the bc plane": 2.71}, "birefringence_at_long_wavelengths": 0.222, "birefringence_at_589_nm": 0.292, "abbe_number": null, "onset_of_direct_absorption_at_1_per_μm_eV": 2.67, "onset_above_band_gap_eV": 0.33, "onset_of_direct_absorption_at_10_per_μm_eV": 3.42, "direct_absorption_at_589_nm_per_μm": 0, "efficiency_of_an_ideal_solar_cell_0.5_μm_thick_by_direct_absorption_percent": 8.0}, "ground_state": {"method": "r²SCAN", "program": "dft", "energy_above_hull_meV_per_atom": 6, "magnetic_order": "none"}, "notes_on_the_results": {"notes": ["Every transition is moved up by 0.78 eV, which makes the least direct gap 2.67 eV, as in HSE06. The band gap in HSE06 is 2.34 eV, and without phonons nothing is absorbed between the two.", "The transition across r²SCAN's least direct gap, at a point near k = (0.2, 0, 0.11), is weak: its Kane energy 2|p|²/m is 0.43 eV, as a mean over polarisations. The first transition at that point whose mean Kane energy is 1 eV or more lies 2.21 eV higher.", "The polarisations' onsets lie close together: their spread, from where one reaches 1 per μm to where all do, is 0.04 eV.", "Up to 10 eV, the mean ε₂, smoothed, has peaks of 6.3 at 6.1 eV, 8.1 at 8.8 eV and 8.6 at 9.6 eV.", "The mean index rises by 0.2034 from 656 to 486 nm, for an Abbe number of 7.7, which doesn't count, since the crystal absorbs at or near those wavelengths.", "Sunlight (AM1.5G) offers 8.4 mA/cm² above the band gap of 2.34 eV, of which a film 500 nm thick on a mirror, with no reflection at its front, absorbs 4.3. With only the radiative loss of a perfect absorber with that gap, a film's efficiency would be 8.0%. That counts only direct absorption. With so indirect a gap a real film also absorbs with a phonon's help, as silicon does, and could be far more efficient.", "The remaining notes are on the crystal's structure and ground state.", "Its volume ends 5% larger than in the measured structure from which it began, which is beyond the usual error."]}, "run_times": {"this_property": ["HSE06 single point with band energies (10 atoms, 48 k-points, bands at 4 k-points): 78 s on 16 vCPUs (AMD EPYC).", "r²SCAN single point with independent-particle optics, 2 runs (10 atoms, 72 k-points): 6 s (1 k-point for the optics, 18 empty bands) and 4.3 min (43 empty bands) on 4 vCPUs (AMD EPYC).", "Together these used 38 vCPU-minutes."]}}